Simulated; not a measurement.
{"formula": "Ti3SiC2", "space_group": "P6_3/mmc", "property": "dilute substitutional solute", "of": {"solute": "Cu"}, "method": {"name": "r²SCAN supercell, relaxed in a fixed cell and corrected for its strain", "program": "dft", "known_error": "In pure non-magnetic metals, plain r²SCAN missed 22 measured heats of solution by 0.13 eV on average and up to 0.5, 32 changes of volume by 0.6 Å³ and up to 3.8, with transition metals' the worst, and 18 bindings with a vacancy by 0.07 eV and up to 0.2, and all three heats at saturation were 0.3 to 0.7 eV too high; no compound was checked."}, "notes": ["One atom of Cu took the place of one of Si or Ti or C in a supercell of 108 atoms that repeats every 9.2 Å, and the atoms were relaxed in the fixed cell. Each of four unlike sites was calculated.", "No site between the atoms was calculated. Each relaxation kept its starting symmetry, so a lower form with less would have been missed. Zero-point motion and the entropy of vibrations are left out.", "An element's sites are numbered in the order in which the structure lists them."], "structure": {"cell": {"a": 3.067, "c": 17.68}, "sites": [["Ti", "2a", 0, 0, 0], ["Ti", "4f", "1/3", "2/3", 0.1349], ["Si", "2b", 0, 0, 0.25], ["C", "4f", "1/3", "2/3", 0.5725]], "relaxed_in": "r²SCAN", "starting_structure": "a measured one from the Crystallography Open Database"}, "values": {"replaces": "Si", "heat_of_solution_from_its_element_eV": 0.45, "chemical_potential_of_the_replaced_atom_for_that_heat_from_its_element_eV": -0.65, "heat_of_solution_at_saturation_eV": 0.54, "change_of_volume_Å3_per_solute_atom": 1.9}, "ground_state": {"method": "r²SCAN", "program": "dft", "energy_above_hull_meV_per_atom": 0, "magnetic_order": "none"}, "notes_on_the_results": {"notes": ["Its heat of solution on Si is 0.45 eV, counted from fcc Cu (space group Fm-3m). That is for the growth of the host that favours the solute most, with a chemical potential, counted from the element at 0 K, of −0.65 eV for Si, in equilibrium with solid Ti₆C₅ from Alexandria and solid Ti₅Si₃C from the Materials Project. It would be 2.25 eV on Ti2, 3.88 eV on C and 4.32 eV on Ti1, in the growth that favours each. At saturation the heat on Si is 0.54 eV, with chemical potentials, counted from the elements at 0 K, of −0.08 eV for Cu and −0.65 eV for Si, in equilibrium with solid Ti₆C₅ from Alexandria, solid Ti₅Si₃C from the Materials Project and solid TiCuSi from the Materials Project. The higher that is, the less dissolves.", "Relaxing moves the nearest atoms: 6 Ti by 0.03 Å outwards on average; 6 Si by 0.19 Å inwards on average. By the cell's stress and the host's bulk modulus, each atom of Cu would swell the crystal by 1.9 Å³, or 16% of a mean atom's volume. The Cu has next to no moment."]}, "run_times": {"this_property": ["Choice of a supercell: 1 s on 16 vCPUs (Intel Xeon).", "r²SCAN single point, 11 runs: from 6 s (12 atoms, 1,764 k-points) to 4.7 min (108 atoms, 196 k-points) on 16 vCPUs, summing to 21 min.", "r²SCAN relaxation in a fixed cell, 8 runs (108 atoms, 18 k-points): from 43 s (4 steps) to 1.7 min (6 steps) on 16 vCPUs (AMD EPYC), summing to 10 min.", "Together these used 8.5 vCPU-hours.", "Its runs, timed or not, include those on the perfect crystal, but not any shared ones behind its elements' energies and its competing phases."]}}